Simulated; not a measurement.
{"formula": "SrIrAl2", "space_group": "Cmcm", "property": "plasma frequency and Fermi velocity", "method": {"name": "r²SCAN", "program": "The DFT code and BoltzTraP2 26.3.1", "known_error": "In our tests on 28 metals, its plasma frequencies missed the measured ones by 13% in the median and were mostly too high, most of all in the magnets Fe and FeSn, at 1.7 and 2.6 times the measured."}, "notes": ["BoltzTraP2 interpolated the bands from 3753 irreducible k-points. The sums over the Fermi surface are at 300 K, without spin–orbit coupling. The plasma frequency is Drude's, unscreened. All electrons are taken to have one mean free path λ, which isn't calculated. Correlations that make electrons heavier are left out."], "values": {"plasma_frequency_eV": 4.15, "rms_fermi_velocity_1e5_m_per_s": 5.99, "resistivity_times_mean_free_path_1e-16_ohm_m2": 18.6, "lowest_plasma_frequency_eV": 1.89, "highest_plasma_frequency_eV": 5.03, "resistivity_times_mean_free_path_along_best_axis_1e-16_ohm_m2": 13.1, "resistivity_times_mean_free_path_along_worst_axis_1e-16_ohm_m2": 69.1}, "structure": {"cell": {"a": 4.23, "b": 11.535, "c": 7.287}, "sites": [["Sr", "4c", 0, 0.0491, 0.25], ["Ir", "4c", 0, 0.7816, 0.25], ["Al", "8f", 0, 0.3134, 0.0631]], "relaxed_in": "r²SCAN", "starting_structure": "a calculated one from the Alexandria database"}, "ground_state": {"method": "r²SCAN", "program": "dft", "energy_above_hull_meV_per_atom": 0, "magnetic_order": "none"}, "notes_on_the_results": {"notes": ["The plasma frequency is 5.03 eV along a, 4.79 along c and 1.89 along b, with a root mean square of 4.15. On their own k-mesh, these sums have 0.41 states per eV and atom at the Fermi level.", "The resistivity times λ is 13.1 × 10⁻¹⁶ Ω m² along a, 14.2 along c and 69.1 along b, with a harmonic mean of 18.6."]}, "run_times": {"this_property": ["r²SCAN single point with band energies (8 atoms, 240 k-points, bands at 83 k-points): 22 s on 4 vCPUs (AMD EPYC).", "r²SCAN single point with band energies, 9 runs (8 atoms, 240 k-points): from 10 s (bands at 509 k-points) to 38 s (bands at 1,877 k-points) on 16 vCPUs (AMD EPYC), summing to 2.8 min.", "BoltzTraP2, band interpolation and Boltzmann transport, 4 runs (8 atoms, 5 bands): from 5 s (83 irreducible k-points) to 15 s (1,400 irreducible k-points) on 4 vCPUs (AMD EPYC), summing to 33 s.", "BoltzTraP2, band interpolation and Boltzmann transport (8 atoms, 5 bands, 3,753 irreducible k-points): 44 s on 32 vCPUs (Intel Xeon).", "Together these used 71 vCPU-minutes."]}}